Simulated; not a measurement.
{"formula": "ZnMnF4", "space_group": "C2/c", "property": "effective masses", "method": {"name": "r²SCAN+U without spin–orbit coupling or phonons, as the bare bands' conductivity masses, averaged over each edge's carriers at 300 K", "program": "The DFT code and BoltzTraP2 26.3.1"}, "notes": ["A carrier's mass is the harmonic mean over directions.", "The distance to the next band is the least at one k-point, among the states within 0.1 eV of the edge.", "The moments are held in their order, which a real crystal may have lost at 300 K. Another order, even of nearly the same energy, can halve or double a heavy mass.", "These masses can depend strongly on the U, and with the same U two codes differed by a quarter in one of our tests. Real carriers in such a crystal may hop as small polarons, which are left out.", "Coordinates of k are in the reciprocal axes of the conventional cell.", "The remaining notes are on the crystal's structure and ground state.", "In our tests on five chlorides and bromides, the gap in r²SCAN with a U was up to 1.5 eV too narrow. We have tested no fluoride, whose gap may be several eV too narrow.", "r²SCAN+U can choose the wrong magnetic order, or give one to a crystal that really has none."], "caution": "Some of these results are doubtful; see the notes after them.", "structure": {"cell": {"a": 11.103, "b": 5.286, "c": 5.118, "beta": 112.08}, "sites": [["Zn", "4e", 0, 0.2046, 0.25], ["Mn", "4c", 0.25, 0.25, 0], ["F", "8f", 0.1116, 0.0738, 0.6484], ["F", "8f", 0.1366, 0.4216, 0.2167]], "relaxed_in": "r²SCAN+U (U = 1.7 eV on Mn)", "starting_structure": "a calculated one from the Alexandria database"}, "values": {"electron_mass_mₑ": 0.49, "electron_masses_by_direction_mₑ": {"at 6° from a": 0.47, "along b": 0.49, "at 6° from the normal to the ab plane": 0.5}, "electron_density_of_states_mass_mₑ": 0.48, "effective_density_of_conduction_states_at_300_K_per_cm3": 8.4e+18, "conduction_bottom_at": "Γ", "distance_to_the_next_conduction_band_of_its_spin_eV": 2.23, "hole_mass_mₑ": 5.5, "hole_masses_by_direction_mₑ": {"at 24° from [101]": 2.3, "along b": 11, "at 19° from [10−1]": 47}, "hole_density_of_states_mass_mₑ": 13, "effective_density_of_valence_states_at_300_K_per_cm3": 1.2e+21, "valence_top_at": "zone-boundary point k = (1, 0, 0)", "distance_to_the_next_valence_band_of_its_spin_eV": 0.45}, "ground_state": {"method": "r²SCAN+U", "program": "dft", "energy_above_hull_meV_per_atom": 50, "magnetic_order": "antiferromagnetic"}, "notes_on_the_results": {"notes": ["The remaining notes are on the crystal's structure and ground state.", "Another structure of this formula, one from Alexandria in space group P2_1/c, lies 47 meV per atom below the crystal."], "on_the_method": {"known_error": "We have no test on magnets or on bands as narrow as its holes', whose masses depend strongly on the functional and the U, and whose real carriers often hop as small polarons."}}, "run_times": {"this_property": ["r²SCAN+U single point with band energies, 5 runs (12 atoms, 294 k-points, spin-polarised): from 24 s (bands at 261 k-points) to 29 s (bands at 320 k-points) on 16 vCPUs (AMD EPYC), summing to 2.3 min.", "BoltzTraP2, band interpolation and Boltzmann transport (12 atoms, 4 bands, 725 irreducible k-points): 14 s on 4 vCPUs (AMD EPYC).", "Together these used 37 vCPU-minutes."]}}